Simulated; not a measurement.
{"formula": "Li3GdP2", "space_group": "P-3m1", "property": "band gap", "method": {"name": "HSE06, without phonons or spin–orbit coupling", "program": "dft", "known_error": "In our tests on 27 semiconductors to which it gave under 1 eV, HSE06 missed the measured gap by 0.2 eV on average."}, "notes": ["Whether the gap is direct is judged in the zone of the magnetic cell, which is twice as large as the crystal's primitive cell and folds its bands.", "HSE06 with spin–orbit coupling isn't set up here for magnets.", "The remaining notes are on the crystal's structure and ground state.", "r²SCAN can choose the wrong magnetic order, or give one to a crystal that really has none."], "caution": "The crystal's structure or ground state is in some doubt; see the notes after the results.", "structure": {"cell": {"a": 4.127, "c": 6.664}, "sites": [["Li", "1a", 0, 0, 0], ["Li", "2d", "1/3", "2/3", 0.1445], ["Gd", "1b", 0, 0, 0.5], ["P", "2d", "1/3", "2/3", 0.7541]], "relaxed_in": "r²SCAN", "starting_structure": "a calculated one, made by putting other elements into a structure from the Materials Project or the Crystallography Open Database and relaxing it with the learned potential PET-OMat"}, "values": {"band_gap_eV": 0.75, "gap_type": "indirect", "least_direct_gap_eV": 1.62, "band_gap_with_spin_orbit_eV": null}, "ground_state": {"method": "r²SCAN", "program": "dft", "energy_above_hull_meV_per_atom": 0, "band_gap_eV": 0.56, "magnetic_order": "antiferromagnetic", "kind_of_order_is_decided_in_this_method": false}, "notes_on_the_results": {"notes": ["The remaining notes are on the crystal's structure and ground state.", "The magnetic order is undecided, since the lowest states are too close to rank with confidence.", "The gap depends on the order: in r²SCAN and on the same k-points, another state, with a net moment of 7.0 μB per formula unit, has a gap that is 0.32 eV narrower."]}, "run_times": {"this_property": ["HSE06 single point with band energies, 2 runs (12 atoms, 50 k-points, bands at 2 k-points, spin-polarised): 25 to 43 s each on 16 vCPUs.", "PBEsol+U single point, 2 runs (12 atoms, 36 k-points, spin-polarised): 3 to 5 s each on 4 vCPUs (Intel Xeon).", "PBEsol+U search for the lowest filling of the orbitals (12 atoms, 36 k-points, spin-polarised, light settings): 2 s on 4 vCPUs (AMD EPYC 9R45).", "Together these used 19 vCPU-minutes."]}}